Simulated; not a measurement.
{"formula": "Ba2CrS3", "space_group": "Pnma", "property": "Bader charges", "method": {"name": "r²SCAN+rVV10, with Bader's analysis of the density", "program": "our DFT code", "known_error": "In our tests on over 100 crystals, our DFT code's and VASP's mean charges of an element differed by 0.01 e in the median, and by about 0.3 e at most, in perchlorates, where our DFT code's match a calculation with all the electrons."}, "notes": ["A Bader charge is not an oxidation state: in a salt it's usually smaller, and in an alloy it also counts how the atoms share the space.", "Our own script averages the atoms' charges, and gives any maximum of the density on a bond between two like atoms of a non-metal or metalloid to those atoms.", "Electrons between the atoms, as in an electride, count as an atom's unless the density has a maximum there.", "The remaining notes are on the crystal's structure and ground state.", "Without a U, r²SCAN+rVV10 can turn an insulating sulfide or selenide with moments into a metal, as r²SCAN did GaV₄S₈ in our tests, though most such metals had no gap in HSE06 either.", "r²SCAN+rVV10 can give a metal moments that are too large, or that the real one lacks, and can choose the wrong order.", "r²SCAN puts the magnetic metals Cr, Fe and Co too low in energy beside many of their compounds, so this crystal's energy above the hull may be too high."], "caution": "The crystal's structure or ground state is in some doubt; see the notes after the results.", "values": {"mean_charges_e": {"Ba": 1.45, "Cr": 1.1, "S": -1.34}, "mean_basin_volumes_Å3": {"Ba": 26.7, "Cr": 13.6, "S": 31.1}}, "structure": {"cell": {"a": 8.643, "b": 4.4, "c": 16.87}, "sites": [["Ba", "4c", 0.0923, 0.25, 0.2108], ["Ba", "4c", 0.2408, 0.25, 0.955], ["Cr", "4c", 0.121, 0.25, 0.6318], ["S", "4c", 0.1713, 0.25, 0.7708], ["S", "4c", 0.3681, 0.25, 0.5688], ["S", "4c", 0.4798, 0.25, 0.1051]], "relaxed_in": "r²SCAN+rVV10", "starting_structure": "a guess, made by putting other elements into another crystal's structure, and relaxing or resizing it with learned potentials"}, "ground_state": {"method": "r²SCAN+rVV10", "program": "our DFT code", "energy_above_hull_meV_per_atom": 60, "magnetic_order": "antiferromagnetic", "kind_of_order_is_decided_in_this_method": false}, "notes_on_the_results": {"notes": ["The remaining notes are on the crystal's structure and ground state.", "The magnetic order is undecided, since the lowest states are too close to rank with confidence."]}, "run_times": {"this_property": ["Our DFT code, r²SCAN+rVV10 single point with Bader charges (24 atoms, 128 k-points, spin-polarised): 2.2 min on 16 vCPUs (AMD EPYC)."]}}